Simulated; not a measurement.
{"formula": "Rb3ZnH5", "space_group": "I4/mcm", "property": "Seebeck coefficient against doping and temperature", "of": {"carriers": "holes"}, "method": {"name": "Boltzmann equation at a constant relaxation time, on HSE06's bands with spin–orbit coupling, as our own script fitted them to its levels and r²SCAN's", "program": "The DFT code and BoltzTraP2 26.3.1", "known_error": "In our only tests with gaps over 1 eV in r²SCAN, on three oxides and TiCoSb, whose gaps reach 2.2 eV, it fell short of all 14 measured coefficients, typically by a third."}, "notes": ["BoltzTraP2 interpolated the bands from 102 k-points that symmetry leaves distinct, and misses further points near the edges by about 2 meV.", "Each mass is that of one parabolic band with as many holes and the same conductivity or Seebeck coefficient.", "The values without an axis are for grains of all orientations side by side.", "While one sign of carrier conducts, the coefficient depends on how the relaxation time changes with energy, and not on its length. The second set of values has scattering in proportion to the density of states, which in doped crystals missed measurements by more, nearly always falling short, and sometimes had the wrong sign.", "The highest power factor is sought among the dopings of 10¹⁷ to 10²¹ per cm³ that give the coefficient the carriers' own sign, and leave the Fermi level within 0.5 eV of the gap.", "Doping only moves the Fermi level in the static crystal's bands, which is crude at 10²¹ per cm³. Phonon drag and polarons are left out, and whether the crystal can be so doped or so heated isn't calculated.", "The remaining notes are on the crystal's structure and ground state.", "The gap in r²SCAN is typically 20 to 30% too narrow, by our tests."], "values": {"net_doping_per_cm3": [1e+18, 1e+19, 1e+20, 1e+21], "seebeck_coefficient_microvolt_per_K": {"300 K": [504, 308, 133, 37], "600 K": [600, 402, 213, 71], "900 K": [656, 458, 265, 97]}, "seebeck_coefficient_with_scattering_by_density_of_states_microvolt_per_K": {"300 K": [446, 252, 87, -3], "600 K": [536, 339, 152, 8], "900 K": [589, 391, 198, 31]}, "seebeck_coefficient_by_axis_microvolt_per_K": {"a": {"300 K": [502, 307, 132, 31], "600 K": [595, 398, 208, 60], "900 K": [648, 450, 256, 86]}, "c": {"300 K": [505, 310, 136, 45], "600 K": [606, 409, 220, 83], "900 K": [666, 468, 275, 109]}}, "conductivity_over_relaxation_time_1e18_per_ohm_m_s": {"300 K": [0.024, 0.24, 2.3, 16], "600 K": [0.021, 0.21, 2.0, 14], "900 K": [0.018, 0.17, 1.7, 12]}, "conductivity_over_relaxation_time_by_axis_1e18_per_ohm_m_s": {"a": {"300 K": [0.021, 0.21, 2.0, 12], "600 K": [0.018, 0.18, 1.7, 11], "900 K": [0.015, 0.14, 1.4, 9.4]}, "c": {"300 K": [0.03, 0.3, 2.9, 22], "600 K": [0.027, 0.27, 2.6, 20], "900 K": [0.023, 0.23, 2.3, 18]}}, "fermi_level_below_the_valence_band_top_eV": {"300 K": [-0.09, -0.02, 0.06, 0.26], "600 K": [-0.23, -0.11, 0.02, 0.24], "900 K": [-0.41, -0.23, -0.04, 0.21]}, "conductivity_mass_in_electron_masses": {"300 K": [1.2, 1.2, 1.2, 1.8], "600 K": [1.3, 1.3, 1.4, 2.0], "900 K": [1.6, 1.6, 1.7, 2.3]}, "seebeck_mass_in_electron_masses": {"300 K": [1.1, 1.1, 1.1, 1.2], "600 K": [1.1, 1.1, 1.2, 1.2], "900 K": [1.2, 1.2, 1.2, 1.2]}, "highest_power_factor_over_relaxation_time_1e10_W_per_m_K2_s": {"300 K": 4.0, "600 K": 10, "900 K": 15}, "doping_at_that_power_factor_per_cm3": {"300 K": 9e+19, "600 K": 3e+20, "900 K": 4e+20}, "seebeck_coefficient_at_that_power_factor_microvolt_per_K": {"300 K": 138, "600 K": 148, "900 K": 167}, "gap_of_these_bands_eV": 4.32}, "structure": {"cell": {"a": 7.833, "c": 11.616}, "sites": [["Rb", "4a", 0, 0, 0.25], ["Rb", "8h", 0.1787, 0.6787, 0], ["Zn", "4b", 0, 0.5, 0.25], ["H", "4c", 0, 0, 0], ["H", "16l", 0.1201, 0.6201, 0.334]], "relaxed_in": "r²SCAN", "starting_structure": "a calculated one from the Materials Project"}, "ground_state": {"method": "r²SCAN", "program": "dft", "energy_above_hull_meV_per_atom": 0, "magnetic_order": "none"}, "notes_on_the_results": {"notes": ["The bands are r²SCAN's, corrected by a fit to HSE06's own levels at 37 k-points. Near the edges the fit misses a point that is left out of it by about 8 meV, on average.", "The bands have a gap of 4.32 eV, against a gap of 3.73 eV in r²SCAN with spin–orbit coupling.", "Within 0.3 eV of their top, the valence bands have maxima at Γ (one valley)."]}, "run_times": {"this_property": ["r²SCAN+SOC single point with band energies, 4 runs (18 atoms, 3×3×3 k-mesh): from 8 s (bands at 18 k-points) to 41 s (bands at 63 k-points) on 16 vCPUs, summing to 90 s.", "Gaussian-process model of a hybrid's correction to the bands, 3 runs: 1 s each on 4 vCPUs, summing to 3 s.", "HSE06+SOC single point with band energies, 2 runs (18 atoms, 16 k-points, light settings): 61 s (bands at 14 k-points) and 2.5 min (bands at 18 k-points) on 16 vCPUs.", "BoltzTraP2, band interpolation and Boltzmann transport (18 atoms, 10 bands, 102 irreducible k-points): 3 s on 4 vCPUs (AMD EPYC).", "BoltzTraP2, band interpolation and search for valleys (18 atoms, 10 bands, 102 irreducible k-points): 2 s on 4 vCPUs (AMD EPYC).", "Together these used 81 vCPU-minutes."]}}